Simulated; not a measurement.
{"formula": "K2TlGaBr4", "space_group": "P2/m", "property": "relaxed structure and formation energy", "method": {"name": "r²SCAN+rVV10", "program": "our DFT code"}, "notes": ["A learned potential took the relaxation's first steps, and DFT finished it. No distortion of lower symmetry was looked for, except any that an order of spins or orbitals brings, so the crystal may be unstable against one.", "The values with spin–orbit coupling rest on a further run, with no atom moved. All the others leave it out. In our tests on six compounds, our DFT code and VASP differed by 0.01 eV per atom on average in the coupling's effect on the formation energy.", "The hull is built from a list of measured and predicted phases of these elements, in the same method. Most of those were relaxed by a learned potential and then loosely by DFT, which in a few left the potential's cell as it was.", "Without spin–orbit coupling, which lowers free atoms of Tl, Pb, Bi and Po, the cohesive energy is too high.", "A label such as K1 counts that element's sites, in the structure's order.", "The formation energy is relative to bcc K, hcp Tl, α-Ga and solid Br₂.", "Our list of phases has no other structure of this formula, so none was compared.", "Without spin–orbit coupling, the gap in r²SCAN+rVV10 of a halide of Tl or Pb is typically about 10% too narrow.", "With spin–orbit coupling a gap in r²SCAN+rVV10 is usually too narrow, so it needn't be nearer the real one than the gap without."], "values": {"formation_energy_eV_per_atom": -1.322, "energy_above_hull_meV_per_atom": 84, "cohesive_energy_eV_per_atom": 2.97, "band_gap_eV": 3.37, "gap_is_direct": true, "least_direct_gap_eV": 3.37, "density_g_per_cm3": 4.08, "volume_Å3_per_atom": 34.19, "magnetic_order": "none", "formation_energy_with_spin_orbit_eV_per_atom": -1.299, "band_gap_with_spin_orbit_eV": 3.27, "least_direct_gap_with_spin_orbit_eV": 3.27, "dimensions_of_bonding": 3, "is_polar": false, "nearest_neighbours_Å": {"Ga–Br": 3.2, "K–Br": 3.21, "Tl–Br": 3.28}, "neighbours": {"K1": "6 Br (4 at 3.29 and 2 at 3.30 Å) [KBr₆ octahedron]", "K2": "6 Br at 3.21 Å [KBr₆ octahedron]", "Tl": "6 Br at 3.28 Å [TlBr₆ octahedron]", "Ga": "6 Br at 3.20 Å [GaBr₆ octahedron]", "Br1": "1 Ga at 3.20 Å, 3 K (2 at 3.21 and 1 at 3.30 Å) and 2 Tl at 3.28 Å", "Br2": "2 Ga at 3.20 Å, 3 K (1 at 3.21 and 2 at 3.29 Å) and 1 Tl at 3.28 Å"}, "lowest_mixture_of_other_formulas": [{"formula": "KBr", "space_group": "Fm-3m", "share_of_atoms": 0.375, "formation_energy_eV_per_atom": -1.979, "structure_is_from": "the Materials Project"}, {"formula": "KGaBr3", "space_group": "P2_1/c", "share_of_atoms": 0.312, "formation_energy_eV_per_atom": -1.361, "structure_is_from": "OQMD"}, {"formula": "TlBr", "space_group": "Pm-3m", "share_of_atoms": 0.25, "formation_energy_eV_per_atom": -0.954, "structure_is_from": "the Materials Project"}, {"formula": "Ga", "share_of_atoms": 0.062}], "energy_above_that_mixture_meV_per_atom": 84}, "structure": {"cell": {"a": 7.964, "b": 4.581, "c": 7.945, "beta": 109.36}, "sites": [["K", "1a", 0, 0, 0], ["K", "1f", 0, 0.5, 0.5], ["Tl", "1e", 0.5, 0.5, 0], ["Ga", "1g", 0.5, 0, 0.5], ["Br", "2m", 0.2486, 0, 0.7408], ["Br", "2n", 0.2547, 0.5, 0.26]], "relaxed_in": "r²SCAN+rVV10", "before_relaxation": {"source": "a calculated one from the Alexandria database", "space_group": "P2/m", "cell": {"a": 8.094, "b": 4.694, "c": 8.138, "beta": 109.52}, "sites": [["K", "1a", 0, 0, 0], ["K", "1f", 0, 0.5, 0.5], ["Tl", "1e", 0.5, 0.5, 0], ["Ga", "1g", 0.5, 0, 0.5], ["Br", "2m", 0.2503, 0, 0.7392], ["Br", "2n", 0.2578, 0.5, 0.2627]]}}, "notes_on_the_results": {"notes": ["Through its 6 Br, Tl shares edges with 2 Tl and 4 Ga. Through its 6 Br, Ga shares edges with 4 Tl and 2 Ga. That count leaves out K.", "No moments survive from a start with parallel spins.", "The band gap is direct, at the zone-boundary point k = (0.5, 0, 0). Here k is in the reciprocal axes of the conventional cell."], "on_the_method": {"known_error": "On compounds with a large volume per atom in our tests, it missed measured formation enthalpies by 0.06 eV per atom and volumes by 1.7% on average. Its competing phases and elements may have used any of our builds. Put on one zero, their energies agreed within 0.13 meV per atom in nine of ten, but about one magnetic run in fifty ended in another state."}}, "run_times": {"relaxation_and_ground_state": ["The learned potential PET-MAD, first guess at the structure, which DFT may not use (8 atoms): 12 s on 4 vCPUs (AMD EPYC).", "Our DFT code, r²SCAN+rVV10 single point, 2 runs (8 atoms, 32 k-points): 8 s and 15 s (spin-polarised) on 4 vCPUs (Intel Xeon).", "Our DFT code, r²SCAN+rVV10 relaxation (8 atoms, 32 k-points, 5 steps): 17 s on 4 vCPUs (Intel Xeon).", "Our DFT code, r²SCAN+rVV10 relaxation (8 atoms, 128 k-points, 2 steps): 8 s on 16 vCPUs (Intel Xeon).", "Our DFT code, r²SCAN+rVV10 single point with band energies (8 atoms, 32 k-points, bands at 102 k-points): 13 s on 16 vCPUs (Intel Xeon).", "Our DFT code, r²SCAN+rVV10 single point with band energies (8 atoms, 32 k-points, bands at 35 k-points): 13 s on 4 vCPUs (Intel Xeon).", "Our DFT code, r²SCAN+rVV10+SOC single point with band energies, 2 runs (8 atoms, 32 k-points): 10 s (with a search for the band edges over many further k-points) and 13 s (bands at 13 k-points) on 16 vCPUs (Intel Xeon).", "Together these used 16 vCPU-minutes."]}}